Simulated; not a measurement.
{"formula": "Ca2Pd4ZnSn3", "space_group": "P-4m2", "property": "orbital make-up of the electronic states", "method": {"name": "r²SCAN, with Löwdin's projections of the states", "program": "our DFT code", "known_error": "In our tests on 61 crystals, our DFT code and VASP agreed within 0.05 eV on a centre and 1 point on a share nine times in ten, but another choice of orbitals often changes a share by 10 to 60% of itself, and typically moves a centre by 0.1 eV, or by 0.3 for an early metal's d and 0.7 for a metal's p."}, "notes": ["Our DFT code projects the states on free atoms' orbitals, made orthogonal by Löwdin's method, and our own script averages over energy, so counts and shares are approximate.", "A shell's centre is the mean energy of the middle 80% of its filled states, over all its element's atoms, and its marks are the means around their 10% and 90% points. Its count includes its share of the bonds, so a formally empty shell has one too.", "In our tests against measurement (in arXiv:1505.05245 and arXiv:2007.11150), r²SCAN put the d states of Zn and Cd 1.6 to 3.2 eV too high.", "Energies are from the Fermi level, and states are counted down to −12 eV, or −17 for Zn 3d, Sn 5s and Sn 5p. A shell may have gaps between its marks, so its centre is a mean and needn't be a level. Weight in a distant band can pull a mark far out, and the centre too.", "Densities of states are of both spins, and are converged to about 5%, except beside narrow peaks and in dips. Those at the Fermi level are averaged over about 0.1 eV, so beside a steep edge they take in its tail.", "The rest of the states lies in shells that aren't named, such as most elements' outer s, or in no orbital, as between the atoms. Most metals' empty p shells aren't projected on, so their neighbours' counts and shares take in part of that weight.", "The empty d shell of Ca is projected on for the shares, and not for the counts.", "The d shell of Ca is wide enough to take in part of the neighbours' states, so its weight at the Fermi level can be too high.", "These states are calculated without spin–orbit coupling, which would split Sn 5p."], "values": {"filled_shells": {"Pd 4d": {"electrons_per_atom": 9.4, "centre_eV": -3.34, "lower_mark_eV": -4.6, "upper_mark_eV": -2.1}, "Zn 3d": {"electrons_per_atom": 10.0, "centre_eV": -7.36, "lower_mark_eV": -7.4, "upper_mark_eV": -7.1}, "Sn 5s": {"electrons_per_atom": 1.5, "centre_eV": -7.7, "lower_mark_eV": -9.0, "upper_mark_eV": -2.2}, "Sn 5p": {"electrons_per_atom": 3.1, "centre_eV": -2.83, "lower_mark_eV": -5.0, "upper_mark_eV": -0.4}}, "states_at_the_fermi_level_per_eV_per_atom": 0.45, "mean_states_per_eV_per_atom_in_ranges_from_the_fermi_level": {"−1.5 to 0 eV": 0.44, "−0.3 to 0 eV": 0.48, "0 to 0.3 eV": 0.47, "0 to 1.5 eV": 0.4}, "shares_at_the_fermi_level_percent": {"Sn 5p": 43, "Pd 4d": 22, "Ca 3d": 17, "Sn 5s": 3, "the rest": 15}, "states_at_the_fermi_level_per_eV_per_atom_of_its_element": {"Ca 3d": 0.39, "Pd 4d": 0.24, "Zn 3d": 0.007, "Sn 5s": 0.051, "Sn 5p": 0.64}}, "structure": {"cell": {"a": 4.484, "c": 10.686}, "sites": [["Ca", "2g", 0, 0.5, 0.2501], ["Pd", "1a", 0, 0, 0], ["Pd", "1b", 0.5, 0.5, 0], ["Pd", "2g", 0, 0.5, 0.626], ["Zn", "1c", 0.5, 0.5, 0.5], ["Sn", "1d", 0, 0, 0.5], ["Sn", "2g", 0, 0.5, 0.8686]], "relaxed_in": "r²SCAN", "starting_structure": "a calculated one from the Alexandria database"}, "ground_state": {"method": "r²SCAN", "program": "our DFT code", "energy_above_hull_meV_per_atom": 52, "magnetic_order": "none"}, "notes_on_the_results": {"notes": ["Within 1.5 eV of the Fermi level the density of states, per eV and atom and averaged over about 0.1 eV, is highest (0.57) at −0.60 eV. Within 1.5 eV of the Fermi level it is lowest (0.28) at −1.45 eV."]}, "run_times": {"this_property": ["Our DFT code, r²SCAN single point with density of states, 2 runs (10 atoms, 256 k-points, 1,350-point k-mesh for the density of states): 41 to 43 s each on 16 vCPUs (AMD EPYC).", "Of these, the runs added for the analysis of the shells (methods run: r²SCAN) used 11 vCPU-minutes.", "Of these, the runs added for the analysis of the Fermi level (methods run: r²SCAN) used 11 vCPU-minutes.", "A calculation may also rest on runs that weren't added for it."]}}